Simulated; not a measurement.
{"formula": "HfNb2Ir", "space_group": "F-43m", "property": "orbital make-up of the electronic states", "method": {"name": "r²SCAN, with Löwdin's projections of the states", "program": "our DFT code", "known_error": "In our tests on 61 crystals, our DFT code and VASP agreed within 0.05 eV on a centre and 1 point on a share nine times in ten, but another choice of orbitals often changes a share by 10 to 60% of itself, and typically moves a centre by 0.1 eV, or by 0.3 for an early metal's d and 0.7 for a metal's p."}, "notes": ["Our DFT code projects the states on free atoms' orbitals, made orthogonal by Löwdin's method, and our own script averages over energy, so counts and shares are approximate.", "A shell's centre is the mean energy of the middle 80% of its filled states, over all its element's atoms, and its marks are the means around their 10% and 90% points. Its count includes its share of the bonds, so a formally empty shell has one too.", "Energies are from the Fermi level, and states are counted down to −12 eV, or −17 for Hf 5d and Nb 4d. A shell may have gaps between its marks, so its centre is a mean and needn't be a level. Weight in a distant band can pull a mark far out, and the centre too.", "Densities of states are of both spins, and are converged to about 5%, except beside narrow peaks and in dips. Those at the Fermi level are averaged over about 0.1 eV, so beside a steep edge they take in its tail.", "The rest of the states lies in shells that aren't named, such as most elements' outer s, or in no orbital, as between the atoms. Most metals' empty p shells aren't projected on, so their neighbours' counts and shares take in part of that weight.", "These states are calculated without spin–orbit coupling, which would split Hf 5d and Ir 5d."], "structure": {"cell": {"a": 6.518}, "sites": [["Hf", "4a", 0, 0, 0], ["Nb", "4b", 0.5, 0.5, 0.5], ["Nb", "4c", 0.25, 0.25, 0.25], ["Ir", "4d", 0.75, 0.75, 0.75]], "relaxed_in": "r²SCAN", "starting_structure": "a calculated one from the Open Quantum Materials Database"}, "values": {"filled_shells": {"Hf 5d": {"electrons_per_atom": 3.0, "centre_eV": -2.3, "lower_mark_eV": -4.6, "upper_mark_eV": -0.5}, "Nb 4d": {"electrons_per_atom": 4.3, "centre_eV": -1.91, "lower_mark_eV": -4.5, "upper_mark_eV": -0.4}, "Ir 5d": {"electrons_per_atom": 7.8, "centre_eV": -3.45, "lower_mark_eV": -4.4, "upper_mark_eV": -1.5}}, "states_at_the_fermi_level_per_eV_per_atom": 0.78, "mean_states_per_eV_per_atom_in_ranges_from_the_fermi_level": {"−1.5 to 0 eV": 1.22, "−0.3 to 0 eV": 0.93, "0 to 0.3 eV": 0.6, "0 to 1.5 eV": 0.67}, "shares_at_the_fermi_level_percent": {"Nb 4d": 58, "Ir 5d": 19, "Hf 5d": 12, "the rest": 11}, "states_at_the_fermi_level_per_eV_per_atom_of_its_element": {"Hf 5d": 0.38, "Nb 4d": 0.9, "Ir 5d": 0.58}}, "ground_state": {"method": "r²SCAN", "program": "our DFT code", "energy_above_hull_meV_per_atom": 97, "magnetic_order": "none"}, "notes_on_the_results": {"notes": ["Within 1.5 eV of the Fermi level the density of states, per eV and atom and averaged over about 0.1 eV, is highest (1.73) at −1.15 eV. It stays above half of that from −1.48 to −0.12 eV. Within 1.5 eV of the Fermi level it is lowest (0.16) at +0.50 eV."]}, "run_times": {"this_property": ["Our DFT code, r²SCAN single point with density of states (4 atoms, 10×10×10 k-mesh, 18×18×18 k-mesh for the density of states): 26 s on 4 vCPUs (AMD EPYC)."]}}